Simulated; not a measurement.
{"formula": "Sr2RhZn3Ga4", "space_group": "P-4m2", "property": "plasma frequency and Fermi velocity", "method": {"name": "r²SCAN", "program": "The DFT code and BoltzTraP2 26.3.1", "known_error": "In our tests on 28 metals, its plasma frequencies missed the measured ones by 13% in the median and were mostly too high, most of all in the magnets Fe and FeSn, at 1.7 and 2.6 times the measured."}, "notes": ["BoltzTraP2 interpolated the bands from 1650 irreducible k-points. The sums over the Fermi surface are at 300 K, without spin–orbit coupling. The plasma frequency is Drude's, unscreened. All electrons are taken to have one mean free path λ, which isn't calculated. Correlations that make electrons heavier are left out."], "structure": {"cell": {"a": 4.326, "c": 10.629}, "sites": [["Sr", "2g", 0, 0.5, 0.2466], ["Rh", "1a", 0, 0, 0], ["Zn", "1b", 0.5, 0.5, 0], ["Zn", "2g", 0, 0.5, 0.6359], ["Ga", "1c", 0.5, 0.5, 0.5], ["Ga", "1d", 0, 0, 0.5], ["Ga", "2g", 0, 0.5, 0.8801]], "relaxed_in": "r²SCAN", "starting_structure": "a calculated one from the Alexandria database"}, "values": {"plasma_frequency_eV": 4.97, "rms_fermi_velocity_1e5_m_per_s": 6.56, "resistivity_times_mean_free_path_1e-16_ohm_m2": 14.6, "lowest_plasma_frequency_eV": 3.12, "highest_plasma_frequency_eV": 5.67, "resistivity_times_mean_free_path_along_best_axis_1e-16_ohm_m2": 11.2, "resistivity_times_mean_free_path_along_worst_axis_1e-16_ohm_m2": 36.9}, "ground_state": {"method": "r²SCAN", "program": "dft", "energy_above_hull_meV_per_atom": 65, "magnetic_order": "none"}, "notes_on_the_results": {"notes": ["The plasma frequency is 5.67 eV in the ab plane and 3.12 along c, with a root mean square of 4.97. On their own k-mesh, these sums have 0.44 states per eV and atom at the Fermi level.", "The resistivity times λ is 11.2 × 10⁻¹⁶ Ω m² in the ab plane and 36.9 along c, with a harmonic mean of 14.6."]}, "run_times": {"this_property": ["r²SCAN single point with band energies (10 atoms, 256 k-points, bands at 50 k-points): 49 s on 4 vCPUs (Intel Xeon).", "r²SCAN single point with band energies, 8 runs (10 atoms, 256 k-points): from 7 s (bands at 252 k-points) to 74 s (bands at 1,650 k-points) on 16 vCPUs, summing to 4.8 min.", "BoltzTraP2, band interpolation and Boltzmann transport, 5 runs (10 atoms, 7 bands): from 8 s (50 irreducible k-points) to 22 s (1,650 irreducible k-points) on 4 vCPUs (Intel Xeon), summing to 62 s.", "Together these used 84 vCPU-minutes."]}}